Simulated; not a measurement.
{"film": "amorphous SrTiO₃", "guest": "Rb", "charge": "+1", "method": "Plane-wave PAW DFT in our DFT code, at Γ, in fixed periodic cells with one added atom of the guest. Many starts were proposed by a learned potential, and r²SCAN found every structure here, with a cutoff of 330 eV, coarse grids and a held total spin. Energies are single points at those structures, with a free spin and the program's search for lower electronic states, in r²SCAN, r²SCAN+rVV10 and PBEsol at 570 eV, and in HSE06 and DD-PBE0 at 510 eV. (The cutoffs are smooth, and the program's warnings quote their upper ends, 10% higher.) Another method may prefer another site, spin or path than r²SCAN's. DD-PBE0 is PBE0 with 1/ε∞ of exact exchange, here 0.26. A full shell with a wide gap was tested for a magnetic state only in r²SCAN. There is no spin–orbit coupling, and no thermal or zero-point term. A cell's highest filled and lowest empty Kohn–Sham levels are given where they lie at the guest, shifted for its images, which can put them outside the gap.", "cells": "The film is modelled by 6 periodic cells, with no surface, which were chosen from 8 for a low energy and a wide gap. First the learned potential PET-MAD-S 1.6 quenched them from the melt at a median rate of about 60 K/ps, with springs to keep hot anions from pairing. r²SCAN, in an earlier build of our DFT code, then aged each by keeping whichever of over 100 local disturbances lowered it, and r²SCAN+rVV10 relaxed it to zero stress. This record uses 2 of them.", "check_against_measurements": "This film and charge haven't been checked. In the method's main check, which it missed, singly charged ions' barriers in SiO₂ and As₂Se₃ were about a quarter too low. Six looser comparisons were from 56% too low to 31% too high, and four disputed or doubtful measurements were missed by factors of 2 to 9.", "known_errors": "Cells' barriers scatter by a median 21% of their mean. A missed chain leaves a barrier too high, and a missed site too low. Searched twice as hard from another seed, 11 barriers under 2.8 eV moved by a mean of 7% (37% at worst). Higher ones are usually too high: 11 moved by a mean of 12% (39% at worst), mostly downwards. The RPA, at r²SCAN's structures, differed from 113 full shells' barriers by a mean of 4%, and VASP's r²SCAN from 14 barriers by 1%. In cells four times as large, 9 barriers at charge +1 moved by a mean of 1.4%, and 3 other saddles weren't found again. Real films have rarer and deeper traps, and other defects, than a few small cells do.", "film_alone": {"atoms_in_a_cell": {"O": 63, "Sr": 21, "Ti": 21}, "density_g_per_cm3": 4.22, "r²SCAN_permittivity_at_Γ_as_a_median_of_three_cells": {"static": 15.32, "optical": 3.8}, "gap_at_Γ_eV": {"r²SCAN": 3.57, "r²SCAN+rVV10": 3.56, "PBEsol": 3.17, "HSE06": 4.8, "DD-PBE0": 5.67}}, "definitions": "A cell's barrier is the highest top on the lowest chain of hops found that takes the guest from its lowest site to a site at least 10 Å away, and counts from the lowest site. The search, in r²SCAN, pulled the guest from the low sites in many directions, ran elastic bands between some of them, converged the saddles that mattered, and relaxed to both sides of each. The other methods were run only at the first site and r²SCAN's one or two highest tops, so they can miss their own highest. It's that atom's own barrier, with no field and no other defect. The charge is the whole cell's, and the barrier has no correction for its images. The film's strain energy is that of its atoms as they stand, with the guest taken away, over the untouched film. Its lasting change compares the last site with the first, each emptied and relaxed. Two of the film's atoms count as bonded up to 0.33 Å over their covalent radii's sum, unless both are Si, Ge, B or P and they share two or more N, O or C neighbours. A bond is listed as broken or made only if their distance also changes by over 0.5 Å, and a metal's contacts with metals, Si or Ge aren't listed.", "this_charge's_mean_energy_over_the_stablest_at_mid-gap_eV": {"r²SCAN": 0.0, "HSE06": 0.0}, "mean_barrier_eV": {"r²SCAN": 2.48, "r²SCAN+rVV10": 2.49, "PBEsol": 2.23, "HSE06": 2.45, "DD-PBE0": 2.46}, "methods_spread_percent_of_r²SCAN's": 10, "methods_agree_on_the_cells'_order": true, "rates": {"about": "log₁₀ of the rate a second of such a move, from each method's mean barrier, with an assumed prefactor of 10¹³ a second, no field, and the film and the charge unchanged. An error of 0.2 eV is 1.5 powers of ten at 400 °C.", "100 °C": {"r²SCAN": -20.5, "r²SCAN+rVV10": -20.6, "PBEsol": -17.1, "HSE06": -20.1, "DD-PBE0": -20.2, "r²SCAN's_slowest_and_fastest_cells": [-25.6, -15.3]}, "400 °C": {"r²SCAN": -5.6, "r²SCAN+rVV10": -5.6, "PBEsol": -3.7, "HSE06": -5.3, "DD-PBE0": -5.4, "r²SCAN's_slowest_and_fastest_cells": [-8.4, -2.7]}}, "by_cell": {"cell 1": {"search": "4 paths that a learned potential proposed, 369 pulls and 17 bands met 124 sites and 39 converged saddles, in 19,795 force calls, of which the last 4,156 gained little or nothing.", "barrier_eV": {"r²SCAN": 2.86, "r²SCAN+rVV10": 2.88, "PBEsol": 2.53, "HSE06": 2.76, "DD-PBE0": 2.76}, "r²SCAN": {"lowest_site": {"film's_bonds_changed": {"broken": {"Sr–O": 12, "Ti–O": 2}, "made": {"Sr–O": 9, "Ti–O": 2}}, "neighbours_Å": "O 2.68, O 2.77, O 2.80, O 2.82, O 2.92, O 2.99, O 3.20, Sr 3.45", "guest's_Bader_charge_e": 0.83, "cell's_moment_μB": 0, "film's_strain_energy_eV": 0.66, "atoms_within_3.6_Å_of_the_guest_xyz": "O -1.73 1.98 0.52; O -1.21 -2.00 -1.49; O 2.02 0.38 1.90; O 1.52 -1.80 -1.55; O -0.30 -2.74 0.99; O 2.26 1.08 -1.63; O -0.55 2.16 -2.30; Ti -2.10 -2.60 0.15; Sr 2.36 2.50 0.36; Ti 2.89 -0.68 -1.82"}, "highest_top": {"distance_from_the_lowest_site_Å": 4.4, "film's_bonds_changed_since_then": {"broken": {"Sr–O": 5}, "made": {"Sr–O": 2}}, "neighbours_Å": "O 2.52, O 2.67, O 2.73, O 2.88, Sr 2.90, O 3.05, O 3.32, O 3.40", "guest's_Bader_charge_e": 0.8, "cell's_moment_μB": 0, "film's_strain_energy_eV": 2.14, "atoms_within_3.6_Å_of_the_guest_xyz": "O 2.14 0.44 -1.26; O -0.72 -1.97 -1.64; O -2.72 -0.20 0.17; O 0.67 -0.99 2.63; Sr -0.12 1.76 2.30; Ti -2.36 -1.73 -0.51; O -1.55 -2.34 1.20; Sr 0.61 0.84 -3.04; Ti 2.78 1.68 -0.13; O 2.13 2.01 1.56; Ti -1.07 -1.49 2.79; O -1.09 2.57 -1.93; O 1.49 3.00 -0.87; O -2.20 2.49 1.00; O -1.73 0.14 3.11"}, "hops": [{"top_eV": 2.86, "neighbours_at_the_top_Å": "O 2.52, O 2.67, O 2.73, O 2.88, Sr 2.90, O 3.05, O 3.32, O 3.40", "next_site_eV": 1.43, "neighbours_there_Å": "O 2.62, O 2.64, O 2.68, O 2.85, O 2.86, O 3.06, Sr 3.26", "guest_moves_Å": 5.3, "film's_largest_move_Å": 2.6, "lesser_sites_passed": 4}, {"top_eV": 1.88, "neighbours_at_the_top_Å": "O 2.76, O 2.83, O 2.83, O 2.91, O 2.99, O 3.06, Sr 3.24, O 3.40, O 3.41", "next_site_eV": 0.36, "neighbours_there_Å": "O 2.62, O 2.68, O 2.78, O 2.87, O 2.92, O 2.93, Sr 3.23, Sr 3.42", "guest_moves_Å": 3.8, "film's_largest_move_Å": 1.9, "lesser_sites_passed": 1}, {"top_eV": 1.95, "neighbours_at_the_top_Å": "O 2.50, O 2.71, O 2.86, O 2.93, Sr 3.02, Sr 3.26, O 3.33", "next_site_eV": 0.96, "neighbours_there_Å": "O 2.55, O 2.67, O 2.69, O 2.72, O 2.80, Sr 3.23, O 3.46", "guest_moves_Å": 3.9, "film's_largest_move_Å": 1.7}, {"top_eV": 1.38, "neighbours_at_the_top_Å": "O 2.61, O 2.70, O 2.70, O 2.84, O 2.97, O 2.99, Sr 3.21, Sr 3.22, Sr 3.37, O 3.38, Sr 3.44", "next_site_eV": 1.01, "neighbours_there_Å": "O 2.62, O 2.65, O 2.73, O 2.76, O 2.96, O 2.96, O 3.19, Sr 3.35, Sr 3.36", "guest_moves_Å": 0.7, "film's_largest_move_Å": 2.6, "lesser_sites_passed": 3}, {"top_eV": 1.36, "top_is": "the highest point of a pull or a band, as no saddle converged", "neighbours_at_the_top_Å": "O 2.51, O 2.59, O 2.69, O 2.81, O 3.01", "next_site_eV": 0.38, "neighbours_there_Å": "O 2.66, O 2.81, O 2.83, O 2.93, O 2.95, O 3.17, O 3.17, O 3.23, Sr 3.25, Sr 3.37, Sr 3.39", "guest_moves_Å": 4.2, "film's_largest_move_Å": 1.4, "lesser_sites_passed": 2}, {"top_eV": 2.84, "neighbours_at_the_top_Å": "O 2.65, O 2.69, O 2.73, O 2.73, O 2.87, O 2.98, Sr 3.06, Sr 3.09, Sr 3.10, O 3.19, O 3.45", "next_site_eV": 1.13, "neighbours_there_Å": "O 2.55, O 2.62, O 2.75, O 2.87, O 2.92, O 3.08, O 3.22, O 3.45, Sr 3.48", "guest_moves_Å": 8.3, "film's_largest_move_Å": 3.0, "lesser_sites_passed": 6}], "film's_bonds_changed_at_the_end": {"broken": {"Sr–O": 16, "Ti–O": 2}, "made": {"Sr–O": 13, "Ti–O": 1}}, "lasting_change_in_the_film_eV": 1.05}}, "cell 2": {"search": "4 paths that a learned potential proposed, 203 pulls and 11 bands met 60 sites and 25 converged saddles, in 8,317 force calls, of which the last 3,556 gained little or nothing.", "barrier_eV": {"r²SCAN": 2.1, "r²SCAN+rVV10": 2.1, "PBEsol": 1.92, "HSE06": 2.15, "DD-PBE0": 2.16}, "r²SCAN": {"lowest_site": {"film's_bonds_changed": {"broken": {"Ti–O": 1, "Sr–O": 4}, "made": {"Sr–O": 7}}, "neighbours_Å": "O 2.63, O 2.74, O 2.75, O 2.86, O 2.90, O 3.11, O 3.25, O 3.31, O 3.38", "guest's_Bader_charge_e": 0.84, "cell's_moment_μB": 0, "film's_strain_energy_eV": 1.84, "atoms_within_3.6_Å_of_the_guest_xyz": "O -0.60 -1.80 1.83; O 0.80 -1.46 -2.18; O -1.75 0.42 -2.08; O -0.53 2.29 1.62; O 2.20 1.24 1.43; O -2.85 1.06 0.65; O 3.08 -0.48 -0.92; O -2.79 -1.77 0.04; O 1.58 1.15 -2.75; Ti 1.06 2.01 2.58; Ti -3.10 -0.55 -1.45; Ti 2.33 -0.43 -2.64"}, "highest_top": {"distance_from_the_lowest_site_Å": 9.5, "film's_bonds_changed_since_then": {"broken": {"Sr–O": 15}, "made": {"Sr–O": 15, "Ti–O": 1}}, "neighbours_Å": "O 2.47, O 2.58, O 2.70, O 2.72, O 2.87, O 3.13, Sr 3.14, O 3.40", "guest's_Bader_charge_e": 0.82, "cell's_moment_μB": 0, "film's_strain_energy_eV": 2.87, "atoms_within_3.6_Å_of_the_guest_xyz": "O 1.87 -1.22 -1.04; O -2.45 0.48 0.65; O -0.51 2.46 0.98; O 2.38 0.37 1.27; O -1.28 0.35 -2.54; Ti 2.75 -1.34 0.49; O -1.66 -2.63 0.37; Sr -2.10 2.08 -1.06; Ti -1.92 1.79 1.86; Sr 0.29 -3.13 -1.25; O -1.24 0.54 3.13; O 1.96 -2.41 1.75"}, "hops": [{"top_eV": 1.66, "neighbours_at_the_top_Å": "O 2.52, O 2.69, O 2.76, O 2.86, O 2.91, Sr 2.92, O 2.96, O 3.13, Sr 3.44", "next_site_eV": 0.12, "neighbours_there_Å": "O 2.62, O 2.69, O 2.77, O 2.77, O 2.95, O 3.35", "guest_moves_Å": 4.7, "film's_largest_move_Å": 4.0, "lesser_sites_passed": 1}, {"top_eV": 1.7, "neighbours_at_the_top_Å": "O 2.61, O 2.61, O 2.63, O 2.72, O 2.79, O 2.86, Sr 2.90, Sr 2.92, Sr 3.21, O 3.35", "next_site_eV": 1.52, "neighbours_there_Å": "O 2.47, O 2.60, O 2.64, O 2.82, O 2.91, Sr 2.95, O 2.98, Sr 3.02, Sr 3.02, O 3.03", "guest_moves_Å": 2.0, "film's_largest_move_Å": 3.3}, {"top_eV": 1.71, "neighbours_at_the_top_Å": "O 2.48, O 2.54, O 2.65, O 2.86, Sr 2.87, O 3.04, Sr 3.10, O 3.21, O 3.38", "next_site_eV": 0.05, "neighbours_there_Å": "O 2.57, O 2.64, O 2.72, O 2.76, O 2.83, O 2.95, O 2.96, O 3.11, Sr 3.15", "guest_moves_Å": 4.8, "film's_largest_move_Å": 0.7, "lesser_sites_passed": 1}, {"top_eV": 2.1, "neighbours_at_the_top_Å": "O 2.47, O 2.58, O 2.70, O 2.72, O 2.87, O 3.13, Sr 3.14, O 3.40", "next_site_eV": 1.19, "neighbours_there_Å": "O 2.52, O 2.65, O 2.72, O 2.74, O 2.84, O 2.86, O 3.35, O 3.38, Sr 3.48", "guest_moves_Å": 3.4, "film's_largest_move_Å": 3.3}], "film's_bonds_changed_at_the_end": {"broken": {"Sr–O": 16, "Ti–O": 1}, "made": {"Ti–O": 1, "Sr–O": 14}}, "lasting_change_in_the_film_eV": -1.45}}}, "doubts": ["Some of these results are doubtful; see the notes after them."], "notes_on_the_results": {"doubts": ["In cell 1 the guest leaves the film damaged, so a lower way probably exists, which may be a collective one."]}, "run_times": ["further relaxations at one charge, in r²SCAN at the searches' cutoff, in our DFT code, 2 runs (106 atoms): 67 to 80 s each on one H100.", "a stretch of the search for hops, in r²SCAN at the searches' cutoff, in our DFT code, 5 runs (106 atoms): 305 to 1,114 s each on one H100.", "searches for saddles and their ends with a learned potential, and not DFT, 4 runs (106 atoms): 203 to 324 s each on one shared H100.", "saddles from proposed paths, in r²SCAN at the searches' cutoff, in our DFT code, 2 runs (106 atoms): 67 to 70 s each on one H100.", "bands that could complete a lower chain, in r²SCAN at the searches' cutoff, in our DFT code (106 atoms): 26 s on one H100.", "single points in r²SCAN, with the search for lower states, in our DFT code, 8 runs (105 to 106 atoms): 91 to 786 s each on 8 vCPUs (AMD EPYC 9755).", "single points in r²SCAN, then r²SCAN+rVV10, then PBEsol, with the search for lower states, in our DFT code, 5 runs (106 atoms): 165 to 195 s each on 8 vCPUs (AMD EPYC 9755).", "single points in HSE06, then DD-PBE0, with the search for lower states, in our DFT code, 5 runs (106 atoms): 16 to 27 s each on one H100.", "relaxations of the film with the guest taken out, in r²SCAN at the searches' cutoff, in our DFT code, 2 runs (105 atoms): 449 to 480 s each on 4 vCPUs (AMD EPYC 9755)."]}